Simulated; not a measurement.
{"formula": "Na3Cr2TiS6", "space_group": "C2/m", "property": "band gap", "method": {"name": "HSE06, without phonons or spin–orbit coupling", "program": "dft", "known_error": "In our tests on 44 magnetic insulators of 3d metals, HSE06 missed the measured gap, mostly an edge of absorption, by 0.7 eV on average, and was usually too wide."}, "notes": ["Whether the gap is direct is judged in the zone of the magnetic cell, which is twice as large as the crystal's primitive cell and folds its bands.", "HSE06 can open a false gap in a magnetic chalcogenide, pnictide or intermetallic compound of V, Cr, Fe, Co or Ni that is really a metal, or make a real gap far too wide: in one of our tests three times the measured one.", "The remaining notes are on the crystal's structure and ground state.", "r²SCAN can choose the wrong magnetic order, or give one to a crystal that really has none."], "caution": "The crystal's structure or ground state is in some doubt; see the notes after the results.", "values": {"band_gap_eV": 2.05, "gap_type": "indirect, but nearly direct", "least_direct_gap_eV": 2.07}, "structure": {"cell": {"a": 6.204, "b": 10.771, "c": 6.825, "beta": 107.57}, "sites": [["Na", "2a", 0, 0, 0], ["Na", "4g", 0, 0.335, 0], ["Cr", "4h", 0, 0.1681, 0.5], ["Ti", "2d", 0, 0.5, 0.5], ["S", "4i", 0.2277, 0, 0.7039], ["S", "8j", 0.2396, 0.3289, 0.7053]], "relaxed_in": "r²SCAN", "starting_structure": "a calculated one from the Alexandria database"}, "ground_state": {"method": "r²SCAN", "program": "dft", "energy_above_hull_meV_per_atom": 17, "band_gap_eV": 0.48, "magnetic_order": "antiferromagnetic", "kind_of_order_is_decided_in_this_method": false}, "notes_on_the_results": {"notes": ["The remaining notes are on the crystal's structure and ground state.", "The magnetic order is undecided, since the lowest states are too close to rank with confidence.", "The gap depends on the order: in r²SCAN and on the same k-points, another state, with a net moment of 5.0 μB per formula unit, has a gap that is 0.14 eV narrower."]}, "run_times": {"this_property": ["HSE06 single point with band energies (24 atoms, 24 k-points, bands at 4 k-points, spin-polarised): 4.1 min on 16 vCPUs (Intel Xeon)."]}}